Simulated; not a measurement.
{"formula": "Ca4ZnGa3", "space_group": "Pmm2", "property": "surface energy and work function", "of": {"face": "(0 1 0)", "terminations": ["Ca2Ga2, with Ca2ZnGa at 2.22 Å beneath it as cut", "Ca2ZnGa, with Ca2Ga2 at 2.22 Å beneath it as cut"]}, "method": {"name": "r²SCAN on a slab", "program": "dft", "known_error": "In our r²SCAN tests, work functions were 0.2 eV too low on average and up to 0.7 (37 faces of 16 crystals), and five elements' mean surface energies within 21% of measurement; compounds' are untested."}, "notes": ["The surface stress is rough: in our test on one face of a metal, it went from 0.8 to 1.9 N/m with the mesh and the thickness.", "The cut breaks 12.9 Ca–Ga (3.13 to 3.15 Å), 8.6 Ca–Ca (3.84 to 3.85 Å), 4.3 Ca–Zn (3.17 Å), 2.2 Ga–Ga (2.71 Å) and 2.2 Zn–Ga (2.61 Å) bonds per nm², for the two new faces together.", "The slab's two sides differ, so its energy and stress are their means, and any pair of numbers is in the order of the terminations.", "The slab is bare and stoichiometric. A learned potential (PET-OMat) chose its cut and starting positions, from which r²SCAN relaxed it, with its middle held. A reconstruction may have been missed, and no other thickness was tried."], "values": {"mean_surface_energy_J_per_m2": 0.97, "work_function_eV": [3.3, 3.13], "mean_tensile_surface_stress_averaged_over_directions_N_per_m": 0.5, "outer_atoms_move_out_from_slab_middle_A": [{"Ca": 0.05, "Ga": -0.1}, {"Ca": {"least": -0.08, "greatest": 0.06}, "Zn": -0.2, "Ga": -0.1}]}, "structure": {"cell": {"a": 4.058, "b": 4.434, "c": 11.458}, "sites": [["Ca", "1a", 0, 0, 0], ["Ca", "1b", 0, 0.5, 0.2904], ["Ca", "1c", 0.5, 0, 0.4987], ["Ca", "1d", 0.5, 0.5, 0.7903], ["Zn", "1a", 0, 0, 0.7021], ["Ga", "1b", 0, 0.5, 0.5823], ["Ga", "1c", 0.5, 0, 0.213], ["Ga", "1d", 0.5, 0.5, 0.077]], "relaxed_in": "r²SCAN", "starting_structure": "a calculated one from the Alexandria database", "slab": {"atoms": 24, "thickness_A": 13.3, "surface_cell": {"a": 4.06, "b": 11.46, "gamma": 90.0}}}, "ground_state": {"method": "r²SCAN", "program": "dft", "energy_above_hull_meV_per_atom": 18, "magnetic_order": "none"}, "run_times": {"this_property": ["The learned potential PET-OMat, first guess at the structure, which DFT may not use (8 atoms): 11 s on 4 vCPUs (AMD EPYC).", "The learned potential PET-OMat, screening and relaxations of candidate slabs, 3 runs (at most 112 atoms): from 36 s (1 face) to 3.6 min (13 faces) on 16 vCPUs (AMD EPYC), summing to 5.0 min.", "r²SCAN relaxation in a fixed cell, 4 runs (cell with vacuum): from 7 s (8 atoms, 81 k-points, 3 steps) to 86 s (24 atoms, 36 k-points, 5 steps) on 16 vCPUs, summing to 2.5 min.", "r²SCAN single point, 2 runs (8 atoms, 182 k-points, cell with vacuum): 69 to 75 s each on 4 vCPUs (Intel Xeon).", "r²SCAN single point, 5 runs: from 12 s (8 atoms, 1,092 k-points) to 56 s (24 atoms, 65 k-points, cell with vacuum) on 16 vCPUs, summing to 2.5 min.", "Together these used 2.8 vCPU-hours.", "These runs were for 4 cuts of its faces together."]}}